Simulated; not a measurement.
{"formula": "CrMnAl4", "space_group": "P4/mmm", "property": "relaxed structure and formation energy", "method": {"name": "r²SCAN", "program": "dft", "known_error": "On magnetic metals in our tests, it missed measured formation enthalpies by 0.08 eV per atom and volumes by 2% on average. Its competing phases and elements may have used any of our builds. Put on one zero, their energies agreed within 0.13 meV per atom in nine of ten, but about one magnetic run in fifty ended in another state."}, "notes": ["A learned potential took the relaxation's first steps, and DFT finished it. No distortion of lower symmetry was looked for, except any that an order of spins or orbitals brings, so the crystal may be unstable against one.", "The hull is built from a list of measured and predicted phases of these elements, in the same method. Most of those were relaxed by a learned potential and then loosely by DFT, which in a few left the potential's cell as it was.", "In our tests the cohesive energies of 22 transition metals missed by 0.4 eV per atom on average, and a compound carries its elements' errors in proportion.", "The states at the Fermi level are averaged over about 0.1 eV.", "A label such as Al1 counts that element's sites, in the structure's order.", "The formation energy is relative to antiferromagnetic bcc Cr, antiferromagnetic δ-Mn (lower in r²SCAN than its usual form) and fcc Al.", "Our list of phases has no other structure of this formula, so none was compared.", "r²SCAN puts the magnetic metals Cr, Fe and Co too low in energy beside many of their compounds, so one that has been made can seem unstable, most of all where that element is among its competing phases. In our tests, the formation energies of CoSb, Co₂P, Zr₂Co, HfCo₂, FeGe, FeSi and Cr₃Si lay about 0.1 to 0.2 eV per atom above measured ones, but those of Pt's alloys with Cr or Fe (CrPt₃, FePt, FePt₃ and Fe₃Pt) lay about as far below.", "r²SCAN can give a metal moments that are too large, or that the real one lacks, and can choose the wrong order."], "values": {"formation_energy_eV_per_atom": -0.177, "energy_above_hull_meV_per_atom": 65, "cohesive_energy_eV_per_atom": 3.69, "band_gap_eV": 0.0, "states_at_fermi_level_per_eV_per_atom": 0.31, "unenhanced_sommerfeld_coefficient_mJ_per_K2_per_mol_of_atoms": 0.73, "density_g_per_cm3": 4.22, "volume_Å3_per_atom": 14.08, "magnetic_order": "ferrimagnetic", "kind_of_order_is_decided_in_this_method": true, "net_moment_μB_per_formula_unit": 0.42, "dimensions_of_bonding": 3, "is_polar": false, "nearest_neighbours_Å": {"Cr–Al": 2.59, "Mn–Al": 2.6}, "neighbours": {"Cr": "10 Al (8 at 2.59 and 2 at 3.06 Å) and 4 Cr at 3.07 Å", "Mn": "10 Al (8 at 2.60 and 2 at 3.07 Å) and 4 Mn at 3.07 Å", "Al1": "4 Mn at 2.60 Å, 9 Al (4 at 2.71, 1 at 2.87 and 4 at 3.07 Å) and 1 Cr at 3.06 Å", "Al2": "4 Cr at 2.59 Å, 9 Al (4 at 2.71, 1 at 2.85 and 4 at 3.07 Å) and 1 Mn at 3.07 Å"}, "lowest_mixture_of_other_formulas": [{"formula": "CrAl3", "space_group": "I4/mmm", "share_of_atoms": 0.667, "formation_energy_eV_per_atom": -0.201, "structure_is_from": "the Materials Project"}, {"formula": "MnAl", "space_group": "P4/mmm", "share_of_atoms": 0.333, "formation_energy_eV_per_atom": -0.324, "structure_is_from": "the Materials Project"}], "energy_above_that_mixture_meV_per_atom": 65}, "structure": {"cell": {"a": 3.066, "c": 8.983}, "sites": [["Cr", "1a", 0, 0, 0], ["Mn", "1d", 0.5, 0.5, 0.5], ["Al", "2g", 0, 0, 0.3403], ["Al", "2h", 0.5, 0.5, 0.1586]], "relaxed_in": "r²SCAN", "before_relaxation": {"source": "a calculated one from the Open Quantum Materials Database", "space_group": "P4/mmm", "cell": {"a": 3.053, "c": 8.84}, "sites": [["Cr", "1a", 0, 0, 0], ["Mn", "1d", 0.5, 0.5, 0.5], ["Al", "2g", 0, 0, 0.3501], ["Al", "2h", 0.5, 0.5, 0.1612]]}}, "run_times": {"relaxation_and_ground_state": ["The learned potential PET-OMat, first guess at the structure, which DFT may not use (6 atoms): 9 s on 4 vCPUs (Intel Xeon).", "r²SCAN single point, 17 runs: from 5 s (6 atoms, 486 k-points, light settings) to 24 s (6 atoms, 1,014 k-points, spin-polarised) on 4 vCPUs (Intel Xeon), summing to 3.0 min.", "r²SCAN single point, 4 runs (spin-polarised, light settings): from 4 s (12 atoms, 294 k-points) to 16 s (12 atoms, 300 k-points) on 16 vCPUs, summing to 45 s.", "r²SCAN relaxation (6 atoms, 432 k-points, spin-polarised, 7 steps): 18 s on 4 vCPUs (Intel Xeon).", "r²SCAN relaxation, 4 runs (spin-polarised): from 6 s (12 atoms, 216 k-points, 2 steps) to 32 s (12 atoms, 216 k-points, 11 steps) on 16 vCPUs, summing to 81 s.", "r²SCAN single point with band energies (6 atoms, 1,014 k-points, bands at 234 k-points, spin-polarised): 11 s on 16 vCPUs (AMD EPYC).", "Together these used 50 vCPU-minutes."]}}